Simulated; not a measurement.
{"formula": "Sr2Cu(PO4)2", "space_group": "C2/m", "property": "lattice thermal conductivity", "of": {"temperature_K": 300}, "method": {"name": "the phonons' Boltzmann equation with three-phonon, four-phonon and isotope scattering but none by spins, and wave-like tunnelling between branches, on forces from r²SCAN", "program": "The DFT code, phono3py 4.13 and FourPhonon 1.3, with our own scripts for the force constants", "known_error": "In our test of r²SCAN near 300 K on 44 crystals that are bonded in three dimensions, it lay typically 13% above single crystals' measured values and 50% above polycrystals', and one in ten was off by a factor of 2. None of those was a metal or a magnet, or held hydrogen."}, "notes": ["The crystal is taken as perfectly ordered, and any mixing of its elements on one kind of site, as in a solid solution, would usually lower the conductivity, and greatly if their masses differ widely.", "The conductivity is a mean over directions, for the perfect lattice as it is at 0 K, whether or not that survives to this temperature.", "The force constants were fitted to the forces in 54 randomly displaced supercells, with Born charges found by perturbation theory with PBEsol+U, on the crystal as relaxed in that, with a U of 7 eV on Cu.", "The strongest bonds set the cubic forces' share, which says little of a loosely held atom.", "The carriers' medians are weighted by the heat that each mode carries, and that of the free path needn't be the product of the other two. These medians follow whichever modes still carry the heat, so more scattering can raise them.", "Branches are counted from the lowest at each wavevector.", "The phonons' mesh has 630 wavevectors, and a listed mode's share of the heat is that of all its equivalent wavevectors together. The modes nearest Γ also stand for the longer waves that the mesh misses, so their shares, and those of the lowest frequencies, depend on the mesh.", "Tunnelling between branches is in the conductivity, and is left out of the shares of the heat and of the medians.", "An element's sites are numbered in the order in which the structure lists them.", "The heat capacity and the diffusivity too are the vibrations' alone.", "Wavevectors q are in the reciprocal axes of the conventional cell.", "The remaining notes are on the crystal's structure and ground state.", "r²SCAN can choose the wrong magnetic order, or give one to a crystal that really has none."], "caution": "The crystal's structure or ground state is in some doubt; see the notes after the results.", "structure": {"cell": {"a": 11.536, "b": 5.079, "c": 6.578, "beta": 106.5}, "sites": [["Sr", "4i", 0.3286, 0, 0.2839], ["Cu", "2a", 0, 0, 0], ["P", "4i", 0.3577, 0, 0.7914], ["O", "4i", 0.229, 0, 0.64], ["O", "4i", 0.4511, 0, 0.6696], ["O", "8j", 0.13, 0.2548, 0.0608]], "relaxed_in": "r²SCAN", "starting_structure": "a calculated one from the Open Quantum Materials Database"}, "values": {"conductivity_W_per_m_K": 3.1, "conductivity_by_axis_W_per_m_K": {"a": 3.2, "b": 3.5, "c": 2.5}, "isotopically_pure_conductivity_W_per_m_K": 3.1, "conductivity_in_100_nm_grains_W_per_m_K": 2.5, "conductivity_by_axis_within_one_100_nm_grain_W_per_m_K": {"a": 2.4, "b": 3.0, "c": 2.1}, "frequency_below_which_heat_is_carried_in_100_nm_grains_cm-1": {"50%": 72, "90%": 241}, "percent_of_heat_by_the_lowest_three_branches_in_100_nm_grains": 67, "lattice_thermal_diffusivity_mm2_per_s": 1.5, "isochoric_heat_capacity_MJ_per_m3_K": 2.02, "heat_carriers": {"median_free_path_nm": 15, "median_speed_km_per_s": 2.7, "median_lifetime_ps": 4.8, "percent_of_heat_capacity_that_carries_half_the_heat": 1.5}, "frequency_below_which_heat_is_carried_cm-1": {"50%": 64, "90%": 195}, "percent_of_heat_by_frequency_cm-1": {"0 to 50": 35, "50 to 100": 40, "100 to 150": 9, "150 to 200": 6, "200 to 250": 2, "250 to 300": 1, "300 to 350": 1, "over 350": 5}, "percent_of_heat_by_branch": {"1": 23, "2": 28, "3": 23, "4": 3, "5": 2, "6": 1, "7 to 39": 20}, "modes_that_carry_the_most_heat": [{"branch": 3, "at": "q = (1/5, 0, 0)", "equivalent_wavevectors": 2, "frequency_cm-1": 35, "speed_km_per_s": 5.7, "lifetime_ps": 26, "percent_of_heat": 3.1}, {"branch": 2, "at": "q = (1/5, 0, 0)", "equivalent_wavevectors": 2, "frequency_cm-1": 18, "speed_km_per_s": 2.9, "lifetime_ps": 91, "percent_of_heat": 2.9}, {"branch": 3, "at": "q = (0, 1/9, 0)", "equivalent_wavevectors": 2, "frequency_cm-1": 49, "speed_km_per_s": 6.0, "lifetime_ps": 13, "percent_of_heat": 2.5}, {"branch": 2, "at": "q = (1/5, 1/9, 0)", "equivalent_wavevectors": 4, "frequency_cm-1": 33, "speed_km_per_s": 3.5, "lifetime_ps": 20, "percent_of_heat": 2.0}, {"branch": 3, "at": "q = (0, 1/9, 1/7)", "equivalent_wavevectors": 4, "frequency_cm-1": 54, "speed_km_per_s": 5.2, "lifetime_ps": 7.3, "percent_of_heat": 1.6}, {"branch": 2, "at": "q = (0, 0, 1/7)", "equivalent_wavevectors": 2, "frequency_cm-1": 21, "speed_km_per_s": 2.8, "lifetime_ps": 42, "percent_of_heat": 1.6}, {"branch": 3, "at": "q = (1/5, 1/9, −1/7)", "equivalent_wavevectors": 4, "frequency_cm-1": 57, "speed_km_per_s": 5.2, "lifetime_ps": 7.0, "percent_of_heat": 1.5}, {"branch": 3, "at": "q = (1/5, 1/9, 0)", "equivalent_wavevectors": 4, "frequency_cm-1": 55, "speed_km_per_s": 5.3, "lifetime_ps": 6.5, "percent_of_heat": 1.5}], "heat_capacity_weighted_anharmonic_linewidth_percent_of_frequency": 2.5, "cubic_forces_at_classical_thermal_displacements_percent_of_harmonic": 14, "four_phonon_percent_of_heat_carrying_phonons_scattering": 14, "tunnelling_percent_of_conductivity": 8}, "ground_state": {"method": "r²SCAN", "program": "dft", "energy_above_hull_meV_per_atom": 0, "magnetic_order": "antiferromagnetic"}, "notes_on_the_results": {"notes": ["The forces are those of the antiferromagnetic state that was calculated, at 0 K. Its spins then have less symmetry than the crystal, so the fit averages the force constants over their domains, and misses the harmonic forces by 0.6%. Heat that the spins carry is left out, and so is their scattering of phonons. That scattering would lower the lattice's part, above all where the spins are disordered. In our test at 300 K, MnF₂, MnO and MnTe, and NiO and Fe₂O₃ with a U, came out at 0.7 to 1.4 times their measured conductivities, but Cr₂O₃ at 3.4 times.", "The conductivity would be 17% higher without four-phonon scattering, and 1% lower in the relaxation-time approximation.", "Our own correction for the longest sound waves, which phono3py's mesh samples poorly, gives 11% of the conductivity.", "The grains' walls are taken to scatter every phonon. The conductivity in grains includes 0.26 W/(m K) of tunnelling, which was calculated again with the walls' scattering added to the modes' widths. The values by axis within one grain include tunnelling.", "Tunnelling isn't calculated again for the mean values without four-phonon scattering and with one isotope of each element, but is held at 0.26 W/(m K).", "By the fitted force constants, the lowest optical mode at Γ is 91 cm⁻¹, moving the atoms mostly along b, with 65% of its kinetic energy on Sr and 26% on O (16% on O2); and the lowest mode of the waves that double the cell, at q = (0, 0, 1/2), is 49 cm⁻¹, moving the atoms mostly along b, with 43% of its kinetic energy on Sr, 26% on O (20% on O3), 18% on Cu and 13% on P. A mode can be low because its atoms are heavy, so these shares needn't show which atom is held most loosely.", "A separate calculation of its harmonic spectrum, by frozen waves, found no imaginary mode at its own wavevectors.", "The remaining notes are on the crystal's structure and ground state.", "The crystal's relaxation began in space group P-1 with 13 atoms in the primitive cell, and ended within 0.03 Å of the higher symmetry of space group C2/m.", "Without a U, the gap in r²SCAN of a compound with moments on an open d shell can be several times too narrow."]}, "run_times": {"this_property": ["Drawing of randomly displaced supercells: 2 s on 4 vCPUs (Intel Xeon).", "r²SCAN single point, 58 runs (spin-polarised): from 16 s (78 atoms, 6 k-points) to 1.9 min (130 atoms, 12 k-points) on 16 vCPUs (AMD EPYC), summing to 46 min.", "PBEsol+U single point, 3 runs (26 atoms, spin-polarised): from 8 s (32 k-points) to 18 s (108 k-points) on 16 vCPUs (AMD EPYC), summing to 36 s.", "PBEsol+U search for the lowest filling of the orbitals (26 atoms, 12 k-points, spin-polarised, light settings): 20 s on 4 vCPUs (AMD EPYC).", "PBEsol+U relaxation (26 atoms, 32 k-points, spin-polarised, 6 steps): 16 s on 16 vCPUs (AMD EPYC).", "PBEsol+U single point with band energies, 3 runs (26 atoms, 108 k-points, spin-polarised): from 21 s (bands at 15 k-points) to 55 s (bands at 135 k-points) on 16 vCPUs (AMD EPYC), summing to 1.9 min.", "PBEsol+U DFPT permittivity and Born charges with their ground state (26 atoms, 48 k-points, further k-points of its own for the field's response, spin-polarised): 58 s on 16 vCPUs (AMD EPYC).", "phono3py and FourPhonon, phonon Boltzmann transport with three-phonon scattering and randomly sampled four-phonon processes, after a fit of force constants to given forces (13 atoms, 630 three-phonon q-points): 6.1 min on 16 vCPUs (AMD EPYC).", "Together these used 15 vCPU-hours."]}}